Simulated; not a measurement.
{"material": "amorphous Y₀.₇Si₀.₃O₁.₆₅ on Ga₂AsSb", "family": "amorphous insulators on silicon, germanium and other cubic channels", "design": {"channel": "Ga2AsSb", "host": "Y", "guest": "Si", "share": 0.3, "nitrogen": 0}, "what": "one periodic stack of amorphous Y₀.₇Si₀.₃O₁.₆₅ and Ga₂AsSb(001), with two interfaces", "formula": "Ga48Y38As20O101Sb20Si16", "method": "A stack is periodic, with two abrupt interfaces on Ga₂AsSb(001), and has no native oxide, interlayer, hydrogen or fixed charge. Both of the channel's faces end in Ga. The insulator has just enough extra anions to take the electrons of the faces' cut bonds. The channel is an unstrained, ordered cell of eight atoms, and not a random alloy. The insulator was melted and quenched between the faces by the learned potential PET-MAD, with every mass set to 25 u, under restraints that keep the channel whole, its back bonds free of anions, the anions apart and the film unpolarised. Then r²SCAN relaxed it for up to about eight steps at one k-point, with the channel's inner planes held, and lined up the two sides by the potentials at their atoms. The insulator's edges are medians over 6 cells of the glass alone, which PET-MAD quenched and r²SCAN relaxed. They are from PBE0 with 1/ε∞ of exact exchange, in one snapshot of PET-MAD's zero-point and 300 K vibrations. The channel's edges are HSE06's at r²SCAN's lattice, with the valence edge raised as spin–orbit coupling raises r²SCAN's. The code is our DFT code, but for the channel's lattice and spin–orbit shift and the glass's ε∞, which are VASP's.", "check_against_measurements": {"summary": "This method failed its check, against internal photoemission from one group on 12 channels and photoemission from seven groups on silicon. Between channels, a change in the insulator's conduction edge over the channel's valence edge was 0.68 eV off (root mean square), where 0.5 was allowed and predicting no change gives 0.70. A change of insulator was 0.69 eV off for electrons, against 0.64, and 0.87 for holes, against 0.92. Without silica, both were about twice as far off as predicting no change. Against internal photoemission, the conduction edges of insulators other than silica lay 0.5 eV too low on silicon, on average, and 0.5 eV too high on germanium. Barriers for holes were 0.7 eV too high on average, and Al₂O₃'s and HfO₂'s on silicon 0.9 to 2.3 eV too high. Nine of the alloy channels weren't compared, SiGe among them. The channel's gap, which the barrier for electrons subtracts, is unchecked, as are the density, the permittivity and the bonds.", "properties": {}}, "caveats": ["The potential feels no long-range field, and it sets where the ions near the interface end up, and so the interface's dipole. Melting eight pairs again in r²SCAN moved their mean barriers by up to 0.7 eV, and the standard errors leave that out.", "A stack has a gap if r²SCAN gives it over 0.3 eV at its one k-point. The others are averaged in, and the mean is unsound if they are the majority.", "By our own rule, a cell is partly crystallised if its cations' strongest Bragg peak is over half a perfect crystal's. Glassy ones have 0.15 to 0.4 of it, and some lie between.", "The hybrid's gaps of these glasses can miss those of real films by about 2 eV either way. Silica's is 9.9 eV against a measured 8.9 (Afanas'ev and Stesmans, 2000)."], "this_stack": {"electron_barrier_ev": 2.342, "hole_barrier_ev": 3.803, "r2scan_gap_at_one_k_point_ev": 1.317}, "mean_of_all_stacks": {"electron_barrier_ev": 2.534, "hole_barrier_ev": 3.611, "percent_with_a_gap": 100.0}, "partly_crystallised": false, "strongest_bragg_peak_of_the_cations": 0.208, "mean_atom_of_the_channel_faces": {"bonds_to_insulator_anions": 2.062, "bonds_to_insulator_cations": 0.062, "bonds_along_the_face": 0.0, "share_with_under_four_bonds": 0.0}, "largest_force_left_ev_angstrom": 0.052, "quench_ps": 13.8, "structure_from_learned_potential": {"lattice_angstrom": [[11.814, 0.0, 0.0], [0.0, 11.814, 0.0], [0.0, 0.0, 32.912]], "sites_fractional": [["Ga", 0.0126, 0.0349, 0.4464], ["Ga", 0.2125, 0.2409, 0.4568], ["Ga", 0.9903, 0.4627, 0.4481], ["Ga", 0.2387, 0.7729, 0.4467], ["Ga", 0.4745, 0.9655, 0.4418], ["Ga", 0.7852, 0.2834, 0.4507], ["Ga", 0.531, 0.4937, 0.447], ["Ga", 0.7184, 0.7334, 0.4527], ["As", 0.1234, 0.366, 0.4031], ["Sb", 0.3622, 0.1307, 0.4079], ["As", 0.1197, 0.8888, 0.4034], ["Sb", 0.3686, 0.6176, 0.4082], ["As", 0.638, 0.372, 0.4032], ["Sb", 0.8719, 0.1376, 0.3995], ["As", 0.6177, 0.8611, 0.4027], ["Sb", 0.8771, 0.6256, 0.4094], ["Ga", 0.0115, 0.2506, 0.3562], ["Ga", 0.2412, 0.005, 0.3588], ["Ga", 0.0065, 0.7501, 0.361], ["Ga", 0.2394, 0.4988, 0.3598], ["Ga", 0.5079, 0.2477, 0.361], ["Ga", 0.7361, 0.997, 0.36], ["Ga", 0.5015, 0.7397, 0.3591], ["Ga", 0.7465, 0.5062, 0.3598], ["As", 0.125, 0.125, 0.3141], ["Sb", 0.375, 0.375, 0.3141], ["As", 0.125, 0.625, 0.3141], ["Sb", 0.375, 0.875, 0.3141], ["As", 0.625, 0.125, 0.3141], ["Sb", 0.875, 0.375, 0.3141], ["As", 0.625, 0.625, 0.3141], ["Sb", 0.875, 0.875, 0.3141], ["Ga", 0.0087, 0.0, 0.2692], ["Ga", 0.2413, 0.25, 0.2692], ["Ga", 0.0087, 0.5, 0.2692], ["Ga", 0.2413, 0.75, 0.2692], ["Ga", 0.5087, 0.0, 0.2692], ["Ga", 0.7413, 0.25, 0.2692], ["Ga", 0.5087, 0.5, 0.2692], ["Ga", 0.7413, 0.75, 0.2692], ["As", 0.125, 0.375, 0.2243], ["Sb", 0.375, 0.125, 0.2243], ["As", 0.125, 0.875, 0.2243], ["Sb", 0.375, 0.625, 0.2243], ["As", 0.625, 0.375, 0.2243], ["Sb", 0.875, 0.125, 0.2243], ["As", 0.625, 0.875, 0.2243], ["Sb", 0.875, 0.625, 0.2243], ["Ga", 0.0087, 0.25, 0.1795], ["Ga", 0.2413, 0.0, 0.1795], ["Ga", 0.0087, 0.75, 0.1795], ["Ga", 0.2413, 0.5, 0.1795], ["Ga", 0.5087, 0.25, 0.1795], ["Ga", 0.7413, 0.0, 0.1795], ["Ga", 0.5087, 0.75, 0.1795], ["Ga", 0.7413, 0.5, 0.1795], ["As", 0.125, 0.125, 0.1346], ["Sb", 0.375, 0.375, 0.1346], ["As", 0.125, 0.625, 0.1346], ["Sb", 0.375, 0.875, 0.1346], ["As", 0.625, 0.125, 0.1346], ["Sb", 0.875, 0.375, 0.1346], ["As", 0.625, 0.625, 0.1346], ["Sb", 0.875, 0.875, 0.1346], ["Ga", 0.0117, 0.0006, 0.0872], ["Ga", 0.2486, 0.2437, 0.0884], ["Ga", 0.0067, 0.5022, 0.0905], ["Ga", 0.2459, 0.7528, 0.0859], ["Ga", 0.511, 0.9961, 0.0885], ["Ga", 0.7493, 0.2464, 0.0905], ["Ga", 0.5034, 0.5045, 0.0895], ["Ga", 0.7464, 0.7474, 0.0894], ["As", 0.1338, 0.3871, 0.0489], ["Sb", 0.3632, 0.1, 0.0419], ["As", 0.1333, 0.8853, 0.0397], ["Sb", 0.3806, 0.6283, 0.0377], ["As", 0.6259, 0.3716, 0.0514], ["Sb", 0.8926, 0.1409, 0.0406], ["As", 0.6408, 0.8788, 0.0446], ["Sb", 0.8743, 0.62, 0.0426], ["Ga", 0.0506, 0.2629, 0.998], ["Ga", 0.2024, 0.0342, 0.9768], ["Ga", 0.0283, 0.7387, 0.0026], ["Ga", 0.2108, 0.5249, 0.9983], ["Ga", 0.5197, 0.2279, 0.0135], ["Ga", 0.7376, 0.0315, 0.0], ["Ga", 0.5536, 0.73, 0.0], ["Ga", 0.7241, 0.4947, 0.0028], ["Y", 0.6686, 0.5597, 0.911], ["Si", 0.0608, 0.2244, 0.7746], ["O", 0.4259, 0.3189, 0.6907], ["O", 0.701, 0.6002, 0.8002], ["O", 0.9556, 0.8049, 0.9564], ["O", 0.0695, 0.8155, 0.6139], ["O", 0.7338, 0.0612, 0.7218], ["Y", 0.4614, 0.0337, 0.8809], ["Si", 0.6429, 0.1005, 0.5079], ["O", 0.0731, 0.495, 0.4939], ["Y", 0.1145, 0.1883, 0.5446], ["Y", 0.6097, 0.0468, 0.7768], ["O", 0.5163, 0.8293, 0.8034], ["O", 0.8224, 0.9944, 0.9527], ["Si", 0.8329, 0.9206, 0.5109], ["O", 0.8819, 0.9018, 0.6728], ["Y", 0.9323, 0.7235, 0.894], ["Si", 0.4223, 0.5647, 0.6062], ["O", 0.3394, 0.8249, 0.6888], ["O", 0.4311, 0.7015, 0.5984], ["O", 0.9073, 0.6603, 0.5573], ["O", 0.8129, 0.6531, 0.63], ["Si", 0.8491, 0.8551, 0.7858], ["O", 0.0933, 0.1252, 0.7412], ["Y", 0.6966, 0.2445, 0.696], ["O", 0.7463, 0.7575, 0.9103], ["Y", 0.9587, 0.4755, 0.5456], ["Si", 0.4065, 0.2577, 0.7375], ["O", 0.7598, 0.9393, 0.8118], ["Y", 0.446, 0.7657, 0.738], ["O", 0.5318, 0.9344, 0.7273], ["O", 0.5633, 0.7012, 0.8829], ["O", 0.6657, 0.4418, 0.6939], ["Y", 0.4189, 0.2785, 0.5433], ["Y", 0.8716, 0.369, 0.9021], ["O", 0.8884, 0.9733, 0.4706], ["Y", 0.5891, 0.833, 0.5866], ["O", 0.1395, 0.5911, 0.5691], ["O", 0.8399, 0.4174, 0.7641], ["O", 0.1801, 0.189, 0.9795], ["O", 0.0187, 0.3336, 0.9468], ["Y", 0.4324, 0.9866, 0.6699], ["O", 0.9406, 0.9043, 0.5416], ["O", 0.1968, 0.3142, 0.8897], ["O", 0.5854, 0.6803, 0.7039], ["O", 0.274, 0.5322, 0.81], ["Si", 0.4426, 0.2329, 0.6485], ["O", 0.7578, 0.7939, 0.7538], ["Y", 0.7562, 0.2347, 0.5662], ["O", 0.4846, 0.4425, 0.8127], ["O", 0.1503, 0.9308, 0.8251], ["O", 0.6755, 0.6639, 0.5677], ["O", 0.7517, 0.2789, 0.6317], ["O", 0.9262, 0.1981, 0.7815], ["O", 0.4928, 0.8762, 0.5346], ["Y", 0.6265, 0.2708, 0.9329], ["Y", 0.2403, 0.5498, 0.5161], ["O", 0.6491, 0.3949, 0.882], ["O", 0.8777, 0.7562, 0.8213], ["O", 0.7195, 0.2505, 0.7966], ["Y", 0.1692, 0.9204, 0.8879], ["Y", 0.6954, 0.8849, 0.6943], ["O", 0.3858, 0.499, 0.5644], ["O", 0.2519, 0.3037, 0.5073], ["O", 0.3088, 0.8104, 0.786], ["Si", 0.8418, 0.3049, 0.7941], ["O", 0.1664, 0.7163, 0.4916], ["O", 0.5615, 0.0551, 0.474], ["O", 0.527, 0.2172, 0.7555], ["O", 0.5794, 0.9108, 0.6439], ["O", 0.8991, 0.6046, 0.7156], ["O", 0.3975, 0.0129, 0.8115], ["O", 0.1158, 0.3396, 0.6707], ["Y", 0.1414, 0.4839, 0.6279], ["O", 0.356, 0.867, 0.8659], ["O", 0.7917, 0.4132, 0.5659], ["Y", 0.1803, 0.1779, 0.6832], ["Si", 0.3824, 0.482, 0.7848], ["Y", 0.1586, 0.7176, 0.8169], ["O", 0.5439, 0.8168, 0.9539], ["Y", 0.7658, 0.0345, 0.8752], ["O", 0.2666, 0.8799, 0.5429], ["O", 0.9322, 0.9244, 0.8907], ["O", 0.5782, 0.1685, 0.5447], ["O", 0.3207, 0.1507, 0.7325], ["Si", 0.6145, 0.8014, 0.9131], ["O", 0.333, 0.1496, 0.6486], ["O", 0.2247, 0.4312, 0.9521], ["O", 0.6307, 0.1374, 0.9826], ["O", 0.7653, 0.805, 0.4991], ["O", 0.6144, 0.9239, 0.8898], ["O", 0.069, 0.3474, 0.5792], ["O", 0.9489, 0.9181, 0.7627], ["Y", 0.5394, 0.5908, 0.5294], ["Y", 0.5702, 0.2958, 0.8346], ["O", 0.7491, 0.4176, 0.9537], ["O", 0.1127, 0.6293, 0.9787], ["O", 0.2948, 0.045, 0.9269], ["Y", 0.9686, 0.4291, 0.712], ["O", 0.1111, 0.7491, 0.8776], ["O", 0.9212, 0.1543, 0.5786], ["O", 0.1281, 0.025, 0.578], ["Y", 0.2546, 0.7565, 0.6371], ["O", 0.0539, 0.4736, 0.8896], ["Si", 0.3773, 0.827, 0.5174], ["O", 0.6318, 0.6051, 0.9775], ["O", 0.4692, 0.216, 0.8923], ["O", 0.5475, 0.1553, 0.6633], ["Y", 0.6674, 0.7557, 0.8288], ["O", 0.8832, 0.3798, 0.4773], ["O", 0.4164, 0.5691, 0.7476], ["O", 0.616, 0.6195, 0.4695], ["O", 0.3174, 0.9381, 0.6153], ["O", 0.1008, 0.1366, 0.4779], ["O", 0.4713, 0.3096, 0.9685], ["O", 0.3832, 0.6888, 0.5144], ["O", 0.0278, 0.0977, 0.6577], ["O", 0.7308, 0.2026, 0.4945], ["O", 0.0769, 0.3555, 0.7629], ["O", 0.7311, 0.0084, 0.5294], ["Si", 0.392, 0.873, 0.8186], ["Y", 0.1374, 0.4147, 0.8287], ["Y", 0.0682, 0.7661, 0.5477], ["Y", 0.9222, 0.0544, 0.7155], ["O", 0.8377, 0.5589, 0.8825], ["O", 0.3429, 0.3596, 0.7619], ["Y", 0.9589, 0.9717, 0.6084], ["Y", 0.9582, 0.7177, 0.6665], ["O", 0.3322, 0.549, 0.6435], ["O", 0.6026, 0.0987, 0.8415], ["O", 0.4495, 0.302, 0.6074], ["Y", 0.3226, 0.2486, 0.9357], ["Si", 0.8002, 0.7076, 0.584], ["O", 0.4918, 0.4322, 0.4974], ["Y", 0.225, 0.0483, 0.7862], ["Y", 0.7424, 0.4737, 0.6277], ["O", 0.0671, 0.9944, 0.9464], ["O", 0.7821, 0.842, 0.5916], ["Y", 0.8739, 0.5487, 0.8167], ["O", 0.1221, 0.6369, 0.6635], ["O", 0.937, 0.4558, 0.6431], ["O", 0.3082, 0.1147, 0.5553], ["Y", 0.9512, 0.2667, 0.6338], ["O", 0.9033, 0.3602, 0.8346], ["O", 0.1469, 0.2028, 0.8119], ["O", 0.7819, 0.2018, 0.9001], ["Si", 0.2632, 0.9948, 0.5747], ["Y", 0.7258, 0.5944, 0.7355], ["O", 0.5462, 0.5208, 0.6223], ["Si", 0.124, 0.3949, 0.9208], ["O", 0.8855, 0.2544, 0.6991], ["Y", 0.4924, 0.5113, 0.6881], ["Si", 0.9422, 0.9363, 0.9405], ["O", 0.3611, 0.8718, 0.4694], ["O", 0.0507, 0.5743, 0.809]]}, "structure_after_r2scan": {"lattice_angstrom": [[11.814, 0.0, 0.0], [0.0, 11.814, 0.0], [0.0, 0.0, 32.912]], "sites_fractional": [["Ga", 0.01, 0.0318, 0.4464], ["Ga", 0.2107, 0.2379, 0.4563], ["Ga", 0.9909, 0.4679, 0.4483], ["Ga", 0.2377, 0.7713, 0.4465], ["Ga", 0.473, 0.9629, 0.4406], ["Ga", 0.7817, 0.2846, 0.4512], ["Ga", 0.5266, 0.4921, 0.4456], ["Ga", 0.7131, 0.7328, 0.4526], ["As", 0.1216, 0.366, 0.4038], ["Sb", 0.3623, 0.1298, 0.4082], ["As", 0.119, 0.8885, 0.4036], ["Sb", 0.3664, 0.6175, 0.4081], ["As", 0.638, 0.3726, 0.4028], ["Sb", 0.8715, 0.1384, 0.4005], ["As", 0.6159, 0.8592, 0.402], ["Sb", 0.8757, 0.6283, 0.4102], ["Ga", 0.0099, 0.2498, 0.3562], ["Ga", 0.2407, 0.0052, 0.3588], ["Ga", 0.0064, 0.75, 0.3608], ["Ga", 0.2387, 0.4981, 0.3596], ["Ga", 0.5079, 0.2474, 0.3609], ["Ga", 0.7365, 0.9977, 0.3604], ["Ga", 0.5003, 0.7382, 0.3585], ["Ga", 0.7477, 0.5072, 0.3597], ["As", 0.125, 0.125, 0.3141], ["Sb", 0.375, 0.375, 0.3141], ["As", 0.125, 0.625, 0.3141], ["Sb", 0.375, 0.875, 0.3141], ["As", 0.625, 0.125, 0.3141], ["Sb", 0.875, 0.375, 0.3141], ["As", 0.625, 0.625, 0.3141], ["Sb", 0.875, 0.875, 0.3141], ["Ga", 0.0087, 0.0, 0.2692], ["Ga", 0.2413, 0.25, 0.2692], ["Ga", 0.0087, 0.5, 0.2692], ["Ga", 0.2413, 0.75, 0.2692], ["Ga", 0.5087, 0.0, 0.2692], ["Ga", 0.7413, 0.25, 0.2692], ["Ga", 0.5087, 0.5, 0.2692], ["Ga", 0.7413, 0.75, 0.2692], ["As", 0.125, 0.375, 0.2243], ["Sb", 0.375, 0.125, 0.2243], ["As", 0.125, 0.875, 0.2243], ["Sb", 0.375, 0.625, 0.2243], ["As", 0.625, 0.375, 0.2243], ["Sb", 0.875, 0.125, 0.2243], ["As", 0.625, 0.875, 0.2243], ["Sb", 0.875, 0.625, 0.2243], ["Ga", 0.0087, 0.25, 0.1795], ["Ga", 0.2413, 0.0, 0.1795], ["Ga", 0.0087, 0.75, 0.1795], ["Ga", 0.2413, 0.5, 0.1795], ["Ga", 0.5087, 0.25, 0.1795], ["Ga", 0.7413, 0.0, 0.1795], ["Ga", 0.5087, 0.75, 0.1795], ["Ga", 0.7413, 0.5, 0.1795], ["As", 0.125, 0.125, 0.1346], ["Sb", 0.375, 0.375, 0.1346], ["As", 0.125, 0.625, 0.1346], ["Sb", 0.375, 0.875, 0.1346], ["As", 0.625, 0.125, 0.1346], ["Sb", 0.875, 0.375, 0.1346], ["As", 0.625, 0.625, 0.1346], ["Sb", 0.875, 0.875, 0.1346], ["Ga", 0.0114, 0.0005, 0.0873], ["Ga", 0.2478, 0.2428, 0.0887], ["Ga", 0.0063, 0.5023, 0.0905], ["Ga", 0.2464, 0.7517, 0.0857], ["Ga", 0.511, 0.9945, 0.0887], ["Ga", 0.7496, 0.2458, 0.0911], ["Ga", 0.5024, 0.5049, 0.0898], ["Ga", 0.7466, 0.747, 0.0895], ["As", 0.132, 0.3845, 0.049], ["Sb", 0.3612, 0.0974, 0.042], ["As", 0.1312, 0.8833, 0.0394], ["Sb", 0.3783, 0.6247, 0.0373], ["As", 0.624, 0.37, 0.0524], ["Sb", 0.891, 0.14, 0.0408], ["As", 0.6392, 0.8769, 0.0444], ["Sb", 0.8722, 0.6176, 0.0423], ["Ga", 0.046, 0.2605, 0.9983], ["Ga", 0.1996, 0.0305, 0.9788], ["Ga", 0.0244, 0.7362, 0.0027], ["Ga", 0.2078, 0.5213, 0.9984], ["Ga", 0.5164, 0.2278, 0.0151], ["Ga", 0.7348, 0.03, 0.001], ["Ga", 0.5505, 0.727, 0.001], ["Ga", 0.7214, 0.491, 0.0036], ["Y", 0.6636, 0.5569, 0.9121], ["Si", 0.0491, 0.2185, 0.7741], ["O", 0.4132, 0.31, 0.6917], ["O", 0.6954, 0.5938, 0.801], ["O", 0.9511, 0.8022, 0.9563], ["O", 0.0601, 0.8083, 0.6136], ["O", 0.7223, 0.0534, 0.7228], ["Y", 0.4541, 0.0288, 0.8811], ["Si", 0.6415, 0.099, 0.506], ["O", 0.0681, 0.4993, 0.496], ["Y", 0.1174, 0.1857, 0.5434], ["Y", 0.5948, 0.0378, 0.7769], ["O", 0.5071, 0.8253, 0.803], ["O", 0.8182, 0.9931, 0.9535], ["Si", 0.828, 0.9183, 0.5109], ["O", 0.8705, 0.8967, 0.6728], ["Y", 0.9245, 0.7242, 0.8936], ["Si", 0.418, 0.5541, 0.6057], ["O", 0.3299, 0.8108, 0.6866], ["O", 0.4324, 0.6898, 0.5969], ["O", 0.9029, 0.6463, 0.5567], ["O", 0.8078, 0.6423, 0.6291], ["Si", 0.8392, 0.8504, 0.7863], ["O", 0.0814, 0.117, 0.742], ["Y", 0.6855, 0.2377, 0.6979], ["O", 0.7399, 0.7553, 0.9113], ["Y", 0.9342, 0.4576, 0.5405], ["Si", 0.3956, 0.2496, 0.7386], ["O", 0.7495, 0.9333, 0.8124], ["Y", 0.4336, 0.7573, 0.7371], ["O", 0.519, 0.925, 0.7264], ["O", 0.5579, 0.6982, 0.8834], ["O", 0.6542, 0.4337, 0.6955], ["Y", 0.4145, 0.2779, 0.5426], ["Y", 0.8653, 0.3653, 0.9023], ["O", 0.8857, 0.9703, 0.471], ["Y", 0.5828, 0.82, 0.587], ["O", 0.1601, 0.6067, 0.5732], ["O", 0.8348, 0.4165, 0.7639], ["O", 0.174, 0.185, 0.9801], ["O", 0.0137, 0.3283, 0.9466], ["Y", 0.4226, 0.9732, 0.6682], ["O", 0.9342, 0.8978, 0.542], ["O", 0.1944, 0.3066, 0.89], ["O", 0.5743, 0.6698, 0.7047], ["O", 0.27, 0.5225, 0.8132], ["Si", 0.4319, 0.2232, 0.6496], ["O", 0.7476, 0.788, 0.7547], ["Y", 0.7392, 0.2194, 0.5699], ["O", 0.4801, 0.436, 0.8142], ["O", 0.1468, 0.9323, 0.8295], ["O", 0.6714, 0.6505, 0.567], ["O", 0.7404, 0.2711, 0.6342], ["O", 0.9146, 0.1951, 0.7818], ["O", 0.4893, 0.8743, 0.5355], ["Y", 0.622, 0.2679, 0.9348], ["Y", 0.2373, 0.5513, 0.5167], ["O", 0.6441, 0.3922, 0.8835], ["O", 0.8673, 0.7519, 0.8221], ["O", 0.7093, 0.253, 0.7956], ["Y", 0.1677, 0.9116, 0.8911], ["Y", 0.686, 0.878, 0.695], ["O", 0.3841, 0.4886, 0.5636], ["O", 0.2489, 0.2996, 0.5076], ["O", 0.2987, 0.8031, 0.7866], ["Si", 0.8328, 0.304, 0.7937], ["O", 0.1622, 0.7159, 0.4911], ["O", 0.5705, 0.0499, 0.4701], ["O", 0.5167, 0.2082, 0.7557], ["O", 0.5733, 0.9008, 0.6436], ["O", 0.8877, 0.5995, 0.7145], ["O", 0.388, 0.0074, 0.8116], ["O", 0.1072, 0.3322, 0.6687], ["Y", 0.1286, 0.478, 0.6257], ["O", 0.351, 0.8587, 0.8662], ["O", 0.7757, 0.398, 0.5669], ["Y", 0.1703, 0.172, 0.684], ["Si", 0.3768, 0.4735, 0.7865], ["Y", 0.1664, 0.6963, 0.8213], ["O", 0.5375, 0.8119, 0.9546], ["Y", 0.7591, 0.0307, 0.8752], ["O", 0.2621, 0.8787, 0.5414], ["O", 0.9255, 0.9226, 0.8914], ["O", 0.5684, 0.1615, 0.5423], ["O", 0.3074, 0.1452, 0.7346], ["Si", 0.6082, 0.7986, 0.9138], ["O", 0.3236, 0.138, 0.6504], ["O", 0.2193, 0.4259, 0.9523], ["O", 0.6275, 0.1365, 0.9847], ["O", 0.7576, 0.8038, 0.4997], ["O", 0.6075, 0.922, 0.8912], ["O", 0.055, 0.345, 0.5764], ["O", 0.938, 0.9145, 0.7631], ["Y", 0.5337, 0.5861, 0.5278], ["Y", 0.5662, 0.29, 0.8366], ["O", 0.7456, 0.4139, 0.9544], ["O", 0.112, 0.6282, 0.9795], ["O", 0.2914, 0.0393, 0.928], ["Y", 0.9614, 0.4253, 0.7109], ["O", 0.106, 0.7407, 0.8793], ["O", 0.9032, 0.1435, 0.5824], ["O", 0.1215, 0.022, 0.5779], ["Y", 0.2425, 0.7417, 0.6334], ["O", 0.05, 0.4633, 0.8884], ["Si", 0.3747, 0.8261, 0.5169], ["O", 0.6298, 0.6022, 0.9787], ["O", 0.4664, 0.2096, 0.8942], ["O", 0.5381, 0.1473, 0.6641], ["Y", 0.6582, 0.7498, 0.8286], ["O", 0.8809, 0.3829, 0.4776], ["O", 0.407, 0.5607, 0.7492], ["O", 0.6127, 0.6169, 0.4689], ["O", 0.3088, 0.9284, 0.6142], ["O", 0.1, 0.1338, 0.478], ["O", 0.4663, 0.3073, 0.9697], ["O", 0.3792, 0.6877, 0.514], ["O", 0.0191, 0.0907, 0.6586], ["O", 0.7273, 0.2052, 0.4953], ["O", 0.0691, 0.348, 0.7614], ["O", 0.7297, 0.0098, 0.5294], ["Si", 0.3826, 0.8676, 0.8186], ["Y", 0.1308, 0.4016, 0.8289], ["Y", 0.0609, 0.7581, 0.5467], ["Y", 0.9111, 0.0478, 0.7154], ["O", 0.8332, 0.5561, 0.8833], ["O", 0.3352, 0.3517, 0.7643], ["Y", 0.9518, 0.9658, 0.6079], ["Y", 0.9488, 0.7132, 0.6659], ["O", 0.3244, 0.5417, 0.6422], ["O", 0.5944, 0.0932, 0.8409], ["O", 0.4375, 0.2921, 0.6083], ["Y", 0.319, 0.2437, 0.9372], ["Si", 0.7952, 0.6958, 0.5831], ["O", 0.4879, 0.4287, 0.496], ["Y", 0.2128, 0.0439, 0.7881], ["Y", 0.7326, 0.4642, 0.6283], ["O", 0.0633, 0.9908, 0.9474], ["O", 0.7763, 0.8298, 0.591], ["Y", 0.8697, 0.5465, 0.8173], ["O", 0.1096, 0.6262, 0.6632], ["O", 0.9257, 0.446, 0.6434], ["O", 0.3019, 0.111, 0.5559], ["Y", 0.9406, 0.258, 0.6344], ["O", 0.894, 0.3574, 0.8345], ["O", 0.1321, 0.1993, 0.8126], ["O", 0.7732, 0.1983, 0.8996], ["Si", 0.2562, 0.9896, 0.5742], ["Y", 0.7165, 0.5849, 0.7361], ["O", 0.5389, 0.509, 0.6238], ["Si", 0.1199, 0.3875, 0.9206], ["O", 0.8758, 0.2481, 0.7001], ["Y", 0.4814, 0.5033, 0.6887], ["Si", 0.9376, 0.9346, 0.941], ["O", 0.3606, 0.8702, 0.4691], ["O", 0.0478, 0.5667, 0.8093]]}, "definitions": "The barrier for holes is the channel's valence edge less the insulator's, and that for electrons is the insulator's conduction edge less the channel's. By our own rule, the glass's valence edge passes over one filled level for every 20 anions, which in oxides usually puts it 0.2 to 0.7 eV under the highest, and with nitrogen can put it further. Its conduction edge passes over up to as many empty levels that are spread over fewer than ten atoms.", "run_times": ["r²SCAN and HSE06 on the channel's crystal in our DFT code (8 atoms): 91 s on 16 vCPUs (AMD EPYC).", "melt, quench and vibrations of the glass with PET-MAD, 6 runs (106 atoms): 1,943 to 2,225 s each on 4 vCPUs (AMD EPYC).", "r²SCAN relaxation of the glass in our DFT code, 6 runs (106 atoms): 108 to 1,017 s each on 16 vCPUs (AMD EPYC, Intel Xeon).", "levels of the glass in our DFT code, once with HSE06 and twice with dielectric-dependent PBE0, 6 runs (106 atoms): 289 to 596 s each on 16 vCPUs (AMD EPYC, Intel Xeon).", "melt and quench of the insulator on the channel with PET-MAD, 10 runs (243 atoms): 502 to 1,318 s each on 16 vCPUs (AMD EPYC, Intel Xeon).", "r²SCAN relaxation of the stack in our DFT code, 10 runs (243 atoms): 240 to 669 s each on 16 vCPUs (AMD EPYC, Intel Xeon)."]}